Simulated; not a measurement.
{"formula": "Ba2YGaS5", "space_group": "Cmc2_1", "property": "dielectric response", "method": {"name": "r²SCAN perturbation theory for the field, and r²SCAN+rVV10 finite displacements for the vibrations, at 0 K", "program": "dft", "known_error": "In our tests against measurements, in r²SCAN, electronic permittivities of main-group and closed-shell compounds were typically 4% too high (65 crystals), and static ones under 20 were 4% off (85, mostly measured at room temperature)."}, "notes": ["The indices and the reflectance, at normal incidence, hold well below the gap and above the vibrations, and the polarisability is by Clausius and Mossotti's relation. A single permittivity is a mean over directions, and the single index and the reflectance follow from the mean electronic permittivity. The principal indices are listed lowest first, and the birefringence is their spread.", "Tensors have x along a and y in the plane of a and b, and a Born tensor is that of the atom at its site's listed position, with a row for each direction of the field. An element's sites are numbered in the structure's order.", "The listed frequencies are harmonic, at Γ and transverse, with each degenerate set given once. Stability away from Γ wasn't calculated.", "The static permittivity is for a cell that keeps its shape, so it leaves out any part from a piezoelectric strain.", "The remaining notes are on the crystal's structure and ground state.", "The gap in r²SCAN+rVV10 is typically 20 to 30% too narrow, by our tests."], "caution": "The crystal's structure or ground state is in some doubt; see the notes after the results.", "structure": {"cell": {"a": 4.029, "b": 18.018, "c": 12.892}, "sites": [["Ba", "4a", 0, 0.1187, 0], ["Ba", "4a", 0, 0.1297, 0.3578], ["Y", "4a", 0, 0.2034, 0.6577], ["Ga", "4a", 0, 0.4435, 0.2584], ["S", "4a", 0, 0.0424, 0.6608], ["S", "4a", 0, 0.2967, 0.0191], ["S", "4a", 0, 0.3185, 0.3067], ["S", "4a", 0, 0.3482, 0.6766], ["S", "4a", 0, 0.4978, 0.9095]], "relaxed_in": "r²SCAN+rVV10", "starting_structure": "a calculated one from the Alexandria database"}, "values": {"static_permittivity": 11.8, "electronic_permittivity": 5.12, "ionic_permittivity": 6.72, "refractive_index": 2.26, "principal_refractive_indices": [2.226, 2.23, 2.328], "birefringence": 0.102, "reflectance_below_the_gap": 0.15, "electronic_polarisability_Å3_per_formula_unit": 32.3, "static_permittivity_tensor": [[12.8, 0, 0], [0, 11.3, 0], [0, 0, 11.4]], "electronic_permittivity_tensor": [[5.42, 0, 0], [0, 4.97, 0], [0, 0, 4.95]], "born_charges_e": [{"site": "Ba1", "mean": 2.65, "tensor": [[2.49, 0, 0], [0, 2.49, 0.41], [0, 0.44, 2.98]]}, {"site": "Ba2", "mean": 2.76, "tensor": [[2.71, 0, 0], [0, 2.8, -0.26], [0, 0.08, 2.77]]}, {"site": "Y", "mean": 3.45, "tensor": [[4.17, 0, 0], [0, 3.39, -0.4], [0, -0.39, 2.8]]}, {"site": "Ga", "mean": 2.5, "tensor": [[3.18, 0, 0], [0, 2.36, 0.27], [0, 0.32, 1.96]]}, {"site": "S1", "mean": -2.07, "tensor": [[-2.92, 0, 0], [0, -1.94, -0.03], [0, 0.04, -1.34]]}, {"site": "S2", "mean": -2.5, "tensor": [[-3.14, 0, 0], [0, -1.7, 0.07], [0, 0.08, -2.66]]}, {"site": "S3", "mean": -2.25, "tensor": [[-2.37, 0, 0], [0, -2.32, -0.05], [0, -0.17, -2.08]]}, {"site": "S4", "mean": -2.48, "tensor": [[-2.23, 0, 0], [0, -2.72, -0.07], [0, -0.07, -2.48]]}, {"site": "S5", "mean": -2.07, "tensor": [[-1.9, 0, 0], [0, -2.35, 0.1], [0, 0.02, -1.94]]}], "infrared_active_frequencies_cm-1": [42, 53, 53, 71, 80, 81, 86, 86, 87, 93, 99, 106, 108, 115, 121, 140, 146, 175, 175, 182, 190, 195, 195, 198, 217, 220, 227, 227, 232, 245, 258, 258, 261, 284, 284, 288, 292, 295, 311, 319, 379, 392], "permittivity_that_each_adds": [0.42, 0.0, 0.0, 0.34, 0.05, 0.04, 0.13, 0.41, 0.0, 0.16, 0.0, 0.17, 0.09, 0.0, 0.16, 0.0, 0.03, 0.19, 0.04, 0.02, 0.71, 0.99, 0.03, 0.0, 0.2, 0.27, 0.46, 0.49, 0.62, 0.07, 0.01, 0.12, 0.14, 0.01, 0.06, 0.12, 0.03, 0.0, 0.01, 0.06, 0.06, 0.01], "other_optical_frequencies_cm-1": [64, 68, 72, 103, 184, 189, 195, 233, 245], "highest_polar_longitudinal_frequency_cm-1": 395}, "ground_state": {"method": "r²SCAN+rVV10", "program": "dft", "energy_above_hull_meV_per_atom": 21, "magnetic_order": "none"}, "notes_on_the_results": {"notes": ["Of the 6.72 that the ions add to the mean permittivity, 0.99 comes from the vibration at 195 cm⁻¹ (kinetic energy 82% S and 11% Y), 0.71 from that at 190 cm⁻¹ (87% S and 12% Ba) and 0.62 from that at 232 cm⁻¹ (88% S). The lowest vibration that adds 0.1 or more is at 42 cm⁻¹ (37% Ba, 32% S, 16% Y and 14% Ga), and adds 0.42. The polar vibrations' mean frequency, weighted by what each adds and taken over inverse squares, is 111 cm⁻¹.", "The lowest optical vibration's kinetic energy is 37% Ba, 32% S, 16% Y and 14% Ga, and the highest one's 67% S and 32% Ga.", "The remaining notes are on the crystal's structure and ground state.", "The crystal lies 21 meV per atom above another structure of this formula, one built by analogy with a form of Ba₂YGaSe₅, in space group P-1."]}, "run_times": {"this_property": ["r²SCAN+rVV10 finite-difference Γ-point phonons with their ground state (18 atoms, 40 k-points): 2.1 min on 16 vCPUs (AMD EPYC).", "r²SCAN DFPT permittivity and Born charges with their ground state (18 atoms, 40 k-points, further k-points of its own for the field's response): 50 s on 16 vCPUs (Intel Xeon).", "Together these used 47 vCPU-minutes."]}}